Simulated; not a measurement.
{"formula": "Sc4HfCo5", "space_group": "P4/mmm", "property": "relaxed structure and formation energy", "method": {"name": "r²SCAN", "program": "dft", "known_error": "On magnetic metals in our tests, it missed measured formation enthalpies by 0.08 eV per atom and volumes by 2% on average. Its competing phases and elements may have used any of our builds. Put on one zero, their energies agreed within 0.13 meV per atom in nine of ten, but about one magnetic run in fifty ended in another state."}, "notes": ["A learned potential took the relaxation's first steps, and DFT finished it. No distortion of lower symmetry was looked for, except any that an order of spins or orbitals brings, so the crystal may be unstable against one.", "The values with spin–orbit coupling rest on a further run, with no atom moved and the spins started along c. All the others leave it out.", "The hull is built from a list of measured and predicted phases of these elements, in the same method. Most of those were relaxed by a learned potential and then loosely by DFT, which in a few left the potential's cell as it was.", "In our tests the cohesive energies of 22 transition metals missed by 0.4 eV per atom on average, and a compound carries its elements' errors in proportion.", "The states at the Fermi level are averaged over about 0.1 eV.", "A label such as Sc1 counts that element's sites, in the structure's order.", "The formation energy is relative to hcp Sc (ferromagnetic in r²SCAN, unlike the real metal; the moments lower that metal by about 40 meV per Sc atom), hcp Hf and ferromagnetic fcc Co (lower in r²SCAN than its usual form).", "Our list of phases has no other structure of this formula, so none was compared.", "r²SCAN puts the magnetic metals Cr, Fe and Co too low in energy beside many of their compounds, so one that has been made can seem unstable, most of all where that element is among its competing phases. In our tests, the formation energies of CoSb, Co₂P, Zr₂Co, HfCo₂, FeGe, FeSi and Cr₃Si lay about 0.1 to 0.2 eV per atom above measured ones, but those of Pt's alloys with Cr or Fe (CrPt₃, FePt, FePt₃ and Fe₃Pt) lay about as far below.", "r²SCAN can give a metal moments that are too large, or that the real one lacks, and can choose the wrong order."], "values": {"formation_energy_eV_per_atom": -0.33, "energy_above_hull_meV_per_atom": 5, "cohesive_energy_eV_per_atom": 4.94, "band_gap_eV": 0.0, "states_at_fermi_level_per_eV_per_atom": 0.35, "unenhanced_sommerfeld_coefficient_mJ_per_K2_per_mol_of_atoms": 0.83, "density_g_per_cm3": 6.97, "volume_Å3_per_atom": 15.56, "magnetic_order": "ferromagnetic", "kind_of_order_is_decided_in_this_method": true, "net_moment_μB_per_formula_unit": 1.73, "formation_energy_with_spin_orbit_eV_per_atom": -0.332, "band_gap_with_spin_orbit_eV": 0.0, "states_at_fermi_level_with_spin_orbit_per_eV_per_atom": 0.34, "dimensions_of_bonding": 3, "is_polar": false, "nearest_neighbours_Å": {"Hf–Co": 2.69, "Sc–Co": 2.7}, "neighbours": {"Sc1": "8 Co (4 at 2.70 and 4 at 2.78 Å), 5 Sc (1 at 3.13 and 4 at 3.14 Å) and 1 Hf at 3.18 Å", "Sc2": "8 Co (4 at 2.72 and 4 at 2.73 Å) and 6 Sc (2 at 3.13 and 4 at 3.14 Å)", "Hf": "8 Co at 2.69 Å, 4 Hf at 3.14 Å and 2 Sc at 3.18 Å", "Co1": "8 Sc at 2.72 Å and 6 Co (4 at 3.14 and 2 at 3.16 Å)", "Co2": "4 Hf at 2.69 Å, 4 Sc at 2.78 Å and 6 Co (1 at 3.02, 4 at 3.14 and 1 at 3.20 Å)", "Co3": "8 Sc (4 at 2.70 and 4 at 2.73 Å) and 6 Co (4 at 3.14, 1 at 3.16 and 1 at 3.20 Å)"}, "lowest_mixture_of_other_formulas": [{"formula": "Sc3HfCo4", "space_group": "Pmmm", "share_of_atoms": 0.8, "formation_energy_eV_per_atom": -0.345, "structure_is_from": "Alexandria"}, {"formula": "ScCo", "space_group": "Pm-3m", "share_of_atoms": 0.2, "formation_energy_eV_per_atom": -0.295, "structure_is_from": "the Materials Project"}], "energy_above_that_mixture_meV_per_atom": 5}, "structure": {"cell": {"a": 3.144, "c": 15.736}, "sites": [["Sc", "2g", 0, 0, 0.2019], ["Sc", "2g", 0, 0, 0.4005], ["Hf", "1a", 0, 0, 0], ["Co", "1d", 0.5, 0.5, 0.5], ["Co", "2h", 0.5, 0.5, 0.096], ["Co", "2h", 0.5, 0.5, 0.2993]], "relaxed_in": "r²SCAN", "before_relaxation": {"source": "a calculated one from the Open Quantum Materials Database", "space_group": "P4/mmm", "cell": {"a": 3.124, "c": 15.609}, "sites": [["Sc", "2g", 0, 0, 0.2028], ["Sc", "2g", 0, 0, 0.4007], ["Hf", "1a", 0, 0, 0], ["Co", "1d", 0.5, 0.5, 0.5], ["Co", "2h", 0.5, 0.5, 0.096], ["Co", "2h", 0.5, 0.5, 0.2994]]}}, "notes_on_the_results": {"notes": ["The relaxed crystal is itself among the listed phases, one from OQMD."]}, "run_times": {"relaxation_and_ground_state": ["The learned potential PET-OMat, first guess at the structure, which DFT may not use (10 atoms): 8 s on 4 vCPUs (Intel Xeon).", "r²SCAN single point, 2 runs (10 atoms, spin-polarised): 20 s (50 k-points) and 70 s (324 k-points, light settings) on 4 vCPUs (AMD EPYC).", "r²SCAN single point, 4 runs (20 atoms, spin-polarised, light settings): from 2.5 min (196 k-points) to 3.0 min (200 k-points) on 16 vCPUs (AMD EPYC), summing to 11 min.", "r²SCAN relaxation, 6 runs (spin-polarised): from 19 s (10 atoms, 288 k-points, 5 steps) to 43 s (20 atoms, 144 k-points, 5 steps) on 16 vCPUs (AMD EPYC), summing to 2.9 min.", "r²SCAN single point, 8 runs (10 atoms, light settings): from 12 s (324 k-points) to 32 s (512 k-points, spin-polarised) on 4 vCPUs (AMD EPYC), summing to 3.1 min.", "r²SCAN single point, 19 runs (spin-polarised): from 16 s (10 atoms, 576 k-points) to 1.8 min (40 atoms, 128 k-points, light settings) on 16 vCPUs (AMD EPYC), summing to 9.8 min.", "r²SCAN single point with band energies (10 atoms, 576 k-points, bands at 162 k-points, spin-polarised): 22 s on 16 vCPUs (AMD EPYC).", "r²SCAN single point with density of states (10 atoms, 162 k-points, 1,296-point k-mesh for the density of states, spin-polarised): 17 s on 16 vCPUs (AMD EPYC).", "r²SCAN+SOC single point with density of states (10 atoms, 162 k-points, 1,296-point k-mesh for the density of states): 41 s on 16 vCPUs (AMD EPYC).", "Together these used 6.9 vCPU-hours."]}}